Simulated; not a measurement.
{"formula": "MgIn5Sn4", "space_group": "P4/mmm", "property": "optical response and colour of a metal", "method": {"name": "r²SCAN", "program": "dft", "known_error": "In our tests on 21 metals, its reflectance near 633 nm missed the measured one by 4 percentage points in the median, but by 19 to 28 in copper, TiN and AuAl₂, and in an earlier test by 38 in VN."}, "notes": ["The spectrum is that of independent particles, without local fields or spin–orbit coupling. The free electrons' damping isn't calculated, but taken as 0.1 eV. The transitions between bands are smeared by 0.1 eV, and their lifetimes, which would smooth peaks and dips, are left out.", "A reflectance is a flat surface's at normal incidence, and the colour is that of its mirror reflection in daylight. They and ε are means over polarisations. The film is free-standing and has that mean ε, and the sunlight is AM1.5G. The sphere is far smaller than the wavelength, and a value for a range is a mean over photon energy. The dip is the lowest clear local minimum from 390 to 750 nm, and its place is only rough.", "The lowest plasmon is taken as the first energy at which ε₁ rises through zero with an ε₂ under 2, or under 5 if that zero is sharp. The strongest peak of energy loss can lie far higher. Over 8 eV ε₁ often grazes zero, so the plasmon can be many eV wide, and another zero could have counted. Its energy hasn't been tested against measurement.", "The remaining notes are on the crystal's structure and ground state.", "r²SCAN puts grey tin, the reference for Sn, about 0.1 eV per atom too far below white tin, the metal (against the real difference in Mehl et al., arXiv:2010.07168). So a metal's formation energy can be about 0.1 eV too high for each Sn atom, as our fit to measured intermetallics also finds, with a wide scatter. That changes its energy above the hull only where elemental Sn is a competing phase."], "values": {"unscreened_plasma_energy_of_free_electrons_eV": 8.39, "least_unscreened_plasma_energy_over_polarisations_eV": 8.21, "polarisation_of_plasmon_and_onset": "none, as they are those of the mean ε", "lowest_plasmon_eV": 12.08, "interband_onset_eV": null, "reflectance_percent": {"450 nm": 87, "550 nm": 84, "633 nm": 86, "650 nm": 86}, "permittivity_at_633_nm": {"ε1": -38, "ε2": 19}, "dip_in_reflectance": {"wavelength_nm": 550, "reflectance_percent": 84}, "interband_ε2": {"0.5 eV": 166, "0.75 eV": 100, "1 eV": 67, "1.25 eV": 46, "1.5 eV": 30, "2 eV": 17, "3 eV": 5.9, "5 eV": 1.6}, "plasmonic_quality_−ε1/ε2_at_633_nm": 2.0, "colour_CIELAB": {"L*": 94, "a*": 1, "b*": -1, "C*": 2}, "sunlight_absorbed_by_an_opaque_piece_percent": 12, "daylight_through_a_10_nm_film_percent": 14, "width_of_hyperbolic_range_eV": 0.0, "absorption_of_a_small_sphere_in_water_um2_per_um3": {"400 to 700 nm": 4.7, "700 to 1350 nm": 1.1}, "mean_interband_ε2_from_800_to_2500_nm": 75}, "structure": {"cell": {"a": 4.044, "c": 16.038}, "sites": [["Mg", "1a", 0, 0, 0], ["In", "1d", 0.5, 0.5, 0.5], ["In", "2h", 0.5, 0.5, 0.0979], ["In", "2h", 0.5, 0.5, 0.2968], ["Sn", "2g", 0, 0, 0.1905], ["Sn", "2g", 0, 0, 0.3936]], "relaxed_in": "r²SCAN", "starting_structure": "a calculated one from the Alexandria database"}, "ground_state": {"method": "r²SCAN", "program": "dft", "energy_above_hull_meV_per_atom": 124, "magnetic_order": "none"}, "notes_on_the_results": {"notes": ["The free electrons' plasma energy is 8.39 eV (8.5 across c and 8.2 along c). With the transitions between bands, the lowest plasmon lies at 12.08 eV, where the mean ε₁ rises through zero and ε₂, with the free electrons' part, is 0.13.", "The mean ε₂ of the transitions between bands is already over 1 at 0.3 eV, the lowest energy that is looked at, so no onset is given. A clear window, in which it stays under 1 just above the plasmon, is looked for only where the plasmon lies under 5 eV.", "At 633 nm, depending on the polarisation, it reflects 84% across c and 91% along c, a contrast of 8 points by the unrounded values.", "The absorption of a small sphere of it in water has no strong, clear peak between 0.5 and 5 eV, but rises to 92 μm² per μm³ by 5 eV. The sphere's plasmon needs ε₁ near −3.5 and a small ε₂."]}, "run_times": {"this_property": ["r²SCAN single point with independent-particle optics (10 atoms, 256 k-points, 128-point k-mesh for the optics, 143 bands, k·p interpolation between the k-points): 2.3 min on 4 vCPUs (AMD EPYC)."]}}